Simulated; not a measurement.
{"formula": "Ti2NbIn2", "space_group": "C2/m", "property": "Bader charges", "method": {"name": "r²SCAN, with Bader's analysis of the density", "program": "our DFT code", "known_error": "In our tests on over 100 crystals, our DFT code's and VASP's mean charges of an element differed by 0.01 e in the median, and by about 0.3 e at most, in perchlorates, where our DFT code's match a calculation with all the electrons."}, "notes": ["A Bader charge is not an oxidation state: in a salt it's usually smaller, and in an alloy it also counts how the atoms share the space.", "Our own script averages the atoms' charges, and gives any maximum of the density on a bond between two like atoms of a non-metal or metalloid to those atoms.", "Electrons between the atoms, as in an electride, count as an atom's unless the density has a maximum there."], "caution": "The crystal's structure or ground state is in some doubt; see the notes after the results.", "values": {"mean_charges_e": {"Ti": 0.82, "Nb": -0.21, "In": -0.71}, "mean_basin_volumes_Å3": {"Ti": 13.7, "Nb": 20.7, "In": 23.6}}, "structure": {"cell": {"a": 10.286, "b": 3.476, "c": 7.233, "beta": 132.55}, "sites": [["Ti", "4i", 0.4025, 0, 0.6309], ["Nb", "2a", 0, 0, 0], ["In", "4i", 0.1927, 0, 0.7818]], "relaxed_in": "r²SCAN", "starting_structure": "a calculated one from the Alexandria database"}, "ground_state": {"method": "r²SCAN", "program": "our DFT code", "energy_above_hull_meV_per_atom": 83, "magnetic_order": "antiferromagnetic"}, "notes_on_the_results": {"notes": ["The remaining notes are on the crystal's structure and ground state.", "Only some starts reach its moments, and DFT often gives such a metal moments that the real one lacks, so this one's may not be real.", "In its magnetic order, a distortion strains the crystal by up to 0.4% and shifts atoms by up to 0.01 Å, which is averaged out in the structure that is given."]}, "run_times": {"this_property": ["Our DFT code, r²SCAN single point with Bader charges (10 atoms, 560 k-points, spin-polarised): 77 s on 16 vCPUs (AMD EPYC)."]}}